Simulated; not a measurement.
{"formula": "Ca2TiO4", "space_group": "Pnma", "property": "point defect", "of": {"defect": "Cl on O's site", "site": ["O", "8d", 0.1633, 0.5397, 0.2802]}, "method": {"name": "HSE06 supercell at one k-point, with the atoms held where r²SCAN left them after a search in PBEsol, and corrected for its size", "program": "VASP 6.6.1, with our DFT code for the band gap and the permittivities, and pydefect 0.10.1 for the correction"}, "notes": ["Charges from +1 to −1 were calculated, in a supercell of 112 atoms whose images lie 12.7 Å apart. There, at one mean-value k-point, away from Γ, VASP relaxed twelve defect structures with PBEsol, and then, with r²SCAN, the best at each charge that the defect held. A relaxation stops, often at its first step in the second functional, once it is predicted to gain under 4 meV more in the first or 8 meV in the second, and that gain is counted. One that runs out of steps may have up to 50 meV left. The size correction (after Kumagai and Oba) uses a static permittivity of 8.2 to 8.6 by axis. Of three sites it is on the one that is lowest at a charge of +1, by 0.44 and 0.85 eV in PBEsol. Its other charges were started only there, and on another site its levels may differ.", "Only the nearest neighbours are listed, so longer bonds may be left out.", "The remaining notes are on the crystal's structure and ground state.", "In a wide-gap oxide of Ti, V, Nb, Ta, Mo or W, the gap in r²SCAN is typically 0 to 15% below the measured edge of absorption, by our tests."], "caution": "Some of these results are doubtful; see the notes after them.", "structure": {"cell": {"a": 11.356, "b": 6.754, "c": 5.39}, "sites": [["Ca", "4a", 0, 0, 0], ["Ca", "4c", 0.2223, 0.25, 0.4929], ["Ti", "4c", 0.4038, 0.25, 0.9351], ["O", "4c", 0.0479, 0.25, 0.7152], ["O", "4c", 0.4071, 0.25, 0.2755], ["O", "8d", 0.1633, 0.5397, 0.2802]], "relaxed_in": "r²SCAN", "starting_structure": "a guess, made by putting other elements into another crystal's structure, and relaxing or resizing it with learned potentials"}, "values": {"host_band_gap_eV": 5.83, "stable_charges": [1, 0, -1], "transition_levels": [{"charges": "+1/0", "above_valence_band_eV": 4.22, "below_conduction_band_eV": 1.61}, {"charges": "0/-1", "above_valence_band_eV": 5.64, "below_conduction_band_eV": 0.19}]}, "ground_state": {"method": "r²SCAN", "program": "our DFT code", "energy_above_hull_meV_per_atom": 0, "magnetic_order": "none"}, "notes_on_the_results": {"notes": ["VASP then ran HSE06 on three of the defect's structures and on the perfect cell, with the atoms held. Those are the states that were stable in r²SCAN or might become so, and the hybrid hasn't tested any other charge. The valence-band top is the perfect cell's highest level, moved by r²SCAN's step from its k-point to the true top, and the gap of 5.8 eV is HSE06's by our DFT code.", "As the Fermi level rises through the gap, the defect's charge goes from +1 to 0, then −1. (+1/0) lies 4.22 eV above the valence-band top and 1.61 eV below the conduction-band bottom. (0/−1) lies 5.64 eV above the valence-band top and 0.19 eV below the conduction-band bottom.", "Counting from the valence-band top, the study from r²SCAN's energies, in the same gap, has (+1/0) at 4.39 eV; (0/−1) at 5.37 eV.", "At a charge of +1, it has 1 Ti at 2.33 Å and 3 Ca at 2.64 to 2.76 Å, where O had 1 Ti at 1.82 Å and 3 Ca at 2.36 to 2.47 Å, and lies 0.3 Å off the site. At a charge of 0, with one unpaired electron and 90% of the atoms' spin on one Ti, it has 1 Ti at 2.46 Å and 3 Ca at 2.60 to 2.72 Å, where O had 1 Ti at 1.82 Å and 3 Ca at 2.36 to 2.47 Å, and lies 0.4 Å off the site. At a charge of −1, it has 3 Ca at 2.56 to 2.70 Å and 2 O at 3.03 to 3.08 Å, where O had 1 Ti at 1.82 Å and 3 Ca at 2.36 to 2.47 Å (of which 1 Ti is now 3.15 Å away), and lies 0.7 Å off the site.", "In the study in r²SCAN, the last electron at a charge of −1 is bound hardly more deeply, if at all, than one that traps itself in the perfect crystal, which gains 0.63 eV with its self-interaction avoided. So it may belong or pass to the host, and that charge may not be stable. In such a compound of Ti, HSE06's gap may be too wide as well as too narrow, and the levels' depths err with it."], "on_the_method": {"known_error": "Twenty donors' levels were 0.13 eV from measured ones on average, but the eight deeper than 0.1 eV were 0.3 off and the worst 1.2."}}, "run_times": {"this_property": ["Our DFT code, r²SCAN single point (28 atoms, 24 k-points): 15 s on 4 vCPUs (AMD EPYC).", "Our DFT code, HSE06 single point (28 atoms, 18 k-points): 84 s on 16 vCPUs (AMD EPYC).", "Our DFT code, r²SCAN single point with band energies (28 atoms, 64 k-points, bands at 4 k-points): 12 s on 16 vCPUs (AMD EPYC).", "Our DFT code, r²SCAN DFPT Γ-point phonons, permittivity and Born charges with their ground state (28 atoms, 24 k-points, further k-points of its own for the field's response): 58 s on 16 vCPUs (AMD EPYC).", "pydefect, finite-size charge corrections, 13 runs: 2 to 3 s each on 4 vCPUs, summing to 31 s.", "Its runs, timed or not, include those on the perfect crystal, and the semilocal search for the defect's structures."]}}